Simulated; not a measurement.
{"formula": "Mg2Ni3Zn", "space_group": "P6_3/mmc", "property": "plasma frequency and Fermi velocity", "method": {"name": "r²SCAN", "program": "The DFT code and BoltzTraP2 26.3.1", "known_error": "In our tests on 28 metals, its plasma frequencies missed the measured ones by 13% in the median and were mostly too high, most of all in the magnets Fe and FeSn, at 1.7 and 2.6 times the measured."}, "notes": ["BoltzTraP2 interpolated the bands from 4698 irreducible k-points. The sums over the Fermi surface are at 300 K, without spin–orbit coupling. The plasma frequency is Drude's, unscreened. All electrons are taken to have one mean free path λ, which isn't calculated. Correlations that make electrons heavier are left out."], "structure": {"cell": {"a": 4.921, "c": 7.671}, "sites": [["Mg", "4f", "1/3", "2/3", 0.0655], ["Ni", "6h", 0.828, 0.656, 0.25], ["Zn", "2a", 0, 0, 0]], "relaxed_in": "r²SCAN", "starting_structure": "a calculated one from the Open Quantum Materials Database"}, "values": {"plasma_frequency_eV": 4.18, "rms_fermi_velocity_1e5_m_per_s": 3.57, "resistivity_times_mean_free_path_1e-16_ohm_m2": 10.7, "lowest_plasma_frequency_eV": 3.65, "highest_plasma_frequency_eV": 5.07, "resistivity_times_mean_free_path_along_best_axis_1e-16_ohm_m2": 7.6, "resistivity_times_mean_free_path_along_worst_axis_1e-16_ohm_m2": 13.4}, "ground_state": {"method": "r²SCAN", "program": "dft", "energy_above_hull_meV_per_atom": 1, "magnetic_order": "none"}, "notes_on_the_results": {"notes": ["The plasma frequency is 3.65 eV in the ab plane and 5.07 along c, with a root mean square of 4.18. On their own k-mesh, these sums have 0.70 states per eV and atom at the Fermi level.", "The resistivity times λ is 13.4 × 10⁻¹⁶ Ω m² in the ab plane and 7.60 along c, with a harmonic mean of 10.7."]}, "run_times": {"this_property": ["r²SCAN single point with band energies (12 atoms, 320 k-points, bands at 56 k-points): 16 s on 4 vCPUs (AMD EPYC).", "r²SCAN single point with band energies, 15 runs (12 atoms, 320 k-points): from 10 s (bands at 120 k-points) to 27 s (bands at 939 k-points) on 16 vCPUs (AMD EPYC), summing to 5.0 min.", "BoltzTraP2, band interpolation and Boltzmann transport, 5 runs (12 atoms, 9 bands): from 5 s (120 irreducible k-points) to 29 s (1,729 irreducible k-points) on 4 vCPUs (AMD EPYC), summing to 54 s.", "BoltzTraP2, band interpolation and Boltzmann transport (12 atoms, 9 bands, 4,698 irreducible k-points): 3.2 min on 32 vCPUs (AMD EPYC).", "Together these used 3.1 vCPU-hours."]}}